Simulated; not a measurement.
{"formula": "Na2MoO4", "space_group": "Fd-3m", "property": "Bader charges", "method": {"name": "r²SCAN, with Bader's analysis of the density", "program": "our DFT code", "known_error": "In our tests on over 100 crystals, our DFT code's and VASP's mean charges of an element differed by 0.01 e in the median, and by about 0.3 e at most, in perchlorates, where our DFT code's match a calculation with all the electrons."}, "notes": ["A Bader charge is not an oxidation state: in a salt it's usually smaller, and in an alloy it also counts how the atoms share the space.", "Our own script averages the atoms' charges, and gives any maximum of the density on a bond between two like atoms of a non-metal or metalloid to those atoms.", "The remaining notes are on the crystal's structure and ground state.", "In a wide-gap oxide of Ti, V, Nb, Ta, Mo or W, the gap in r²SCAN is typically 0 to 15% below the measured edge of absorption, by our tests."], "values": {"mean_charges_e": {"Na": 0.89, "Mo": 2.71, "O": -1.12}, "mean_basin_volumes_Å3": {"Na": 8.1, "Mo": 10.8, "O": 16.5}}, "structure": {"origin_choice": 2, "cell": {"a": 9.067}, "sites": [["Na", "16c", 0, 0, 0], ["Mo", "8b", 0.375, 0.375, 0.375], ["O", "32e", 0.2621, 0.2621, 0.2621]], "relaxed_in": "r²SCAN", "starting_structure": "a measured one from the Crystallography Open Database"}, "ground_state": {"method": "r²SCAN", "program": "our DFT code", "energy_above_hull_meV_per_atom": 0, "magnetic_order": "none"}, "run_times": {"this_property": ["Our DFT code, r²SCAN single point with Bader charges (14 atoms, 6×6×6 k-mesh): 9 s on 4 vCPUs (AMD EPYC)."]}}